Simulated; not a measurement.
{"molecule": "ZnCl(NSi2H6)", "what": "The cross section and rate for the ionisation of chloro(disilylamido)zinc by electrons, with its polarisability, in the gas", "formula": "H6ClNSi2Zn", "ligands": {"NSi2H6": "disilylamido"}, "about": "Each species is calculated as one molecule in vacuum, in its lowest form found. Molecules are chosen to fill series, and some have never been made.", "series": ["The ions of ZnClX, in the gas"], "method": {"structure": "The lowest form found of the neutral, a singlet, from starts that the learned potential OrbMol-v2 proposed. It was relaxed in ωB97X-D3(BJ), in PySCF.", "cross_section": "The binary-encounter-Bethe (BEB) model of Kim and Rudd (Phys. Rev. A 50, 3954), a formula with no fitted constant, on the binding and kinetic energies of Hartree–Fock orbitals from PySCF 2.15.1. Those are in def2-TZVP. The level with the largest share (98%) of the orbital that ωB97X-D3(BJ)'s ion lacks is moved to ωB97M-V's vertical ionisation energy, as is any that lies above that, and the others keep Hartree–Fock's energies, which are often too deep. The rates depend strongly on those levels, so they're rougher than the peak. It's the total over all the ions that a collision gives, but leaves out excitation followed by autoionisation. Orbitals of like energies are listed together. Atoms beyond Ne have that basis uncontracted, and SBKJC core potentials, after Huo and Kim (Chem. Phys. Lett. 319, 576). Ionisation from those cores is left out.", "on_G₀W₀'s_levels": "The same sum, on ωB97X-D3(BJ)'s orbitals in that basis, with their binding energies from PySCF's G₀W₀ (density-fitted, by analytic continuation), and with no level moved. Each estimates a band of the photoelectron spectrum, without spin–orbit coupling, though beyond about 20 eV a real band often breaks up into satellites. Levels that DFT puts deeper than 40 eV only keep DFT's energies, and are marked so. A level's make-up is Löwdin's, in the free atoms' orbitals.", "dipole_and_polarisability": "ωB97M-V without its VV10 term, in PySCF, with all electrons in x2c-TZVPPall and diffuse functions. The polarisability is the electronic part alone, from the dipole in small static fields."}, "checks_against_measurements": ["On 13 measured peak cross sections of main-group molecules (etchants, CO2 and halides of Si, Ga, Ge and Sn), BEB on Hartree–Fock's levels is off by a mean of 1.54 Å² (20.6%), and it misses the limits that were set beforehand (20% in values, 50% in their differences, and 85% of those with the right sign). Its mean signed error is -9.8%, and its largest is 3.71 Å². Its differences between related molecules are 38% off, and 10 of the 11 that are clearly not zero have the right sign. On those 13, BEB on G₀W₀'s levels is off by 22.7%, and misses the limits too. On 7 more (alcohols, oxides of nitrogen and C2H2), which are too few to judge, the two are off by 12.5% and 20.6%, or 16.1% and 19.5% with a rough value for SiMe4.", "The rates, and the cross sections away from the peak, aren't checked.", "On 240 measured photoelectron bands up to 20 eV, of 50 small closed-shell molecules with no metal (matched in order), G₀W₀ is off by a mean of 0.24 eV (1.6%) and at most 1.0 eV, which passes the limit of 3% that was set beforehand. On 58 measured first bands of closed shells, many with heavy atoms, G₀W₀ is off by a mean of 0.15 eV (1.3%) and at most 0.5 eV, which passes the limit of 3% that was set beforehand. Radicals' aren't checked.", "On 16 measured polarisabilities (of hydrides, halides, three metallocenes and OsO4), ωB97M-V is off by a mean of 0.31 Å³ (3.6%), which passes the limit of 6% that was set beforehand, as do its trends. It had no case like this one, so this counts as unchecked."], "vertical_ionisation_energy_eV": {"ωB97M-V": 9.69, "PBE0-D3(BJ)": 9.43, "r²SCAN-D4": 9.26, "B2GP-PLYP-D3(BJ)": 9.72, "CCSD(T)": 9.81}, "Hartree–Fock_orbitals_[binding_eV,kinetic_eV,electrons]": [[10.8, 36.6, 2, "moved to the ionisation energy"], [12.3, 29.4, 2], [12.4, 25.6, 4], [13.0, 15.1, 2], [13.0, 19.2, 2], [13.7, 27.9, 2], [14.4, 20.0, 2], [14.6, 30.0, 2], [15.3, 30.8, 2], [18.5, 24.2, 2], [20.2, 24.1, 2], [22.7, 261.5, 2], [23.1, 297.5, 8], [29.0, 20.3, 2], [30.3, 51.2, 2], [107.6, 151.1, 6], [159.8, 79.1, 2], [422.8, 601.9, 2]], "BEB_cross_section_Å²": {"10 eV": 0.04, "12 eV": 0.311, "15 eV": 1.9, "20 eV": 5.54, "30 eV": 10.5, "50 eV": 14.4, "70 eV": 15.1, "100 eV": 14.6, "200 eV": 11.6, "500 eV": 6.93, "1000 eV": 4.28}, "its_peak": {"eV": 72, "Å²": 15.1}, "BEB_rate_coefficient_for_Maxwellian_electrons_m³_per_s": {"kT = 2 eV": {"value": 2.9e-16, "with_the_methods'_highest_and_lowest_ionisation_energies": [2.8e-16, 3.3e-16]}, "kT = 3 eV": {"value": 2.7e-15, "with_the_methods'_highest_and_lowest_ionisation_energies": [2.6e-15, 2.9e-15]}, "kT = 5 eV": {"value": 1.9e-14, "with_the_methods'_highest_and_lowest_ionisation_energies": [1.9e-14, 2e-14]}, "kT = 10 eV": {"value": 1e-13, "with_the_methods'_highest_and_lowest_ionisation_energies": [1e-13, 1.1e-13]}}, "on_G₀W₀'s_levels": {"G₀W₀_levels_[binding_eV,kinetic_eV,electrons,make-up]": [[10.1, 41.0, 2, "63% N 2p, 29% H 1s"], [11.7, 31.1, 2, "41% H 1s, 32% N 2p"], [11.8, 30.9, 2, "95% Cl 3p"], [11.9, 27.7, 2, "94% Cl 3p"], [12.4, 20.2, 2, "54% H 1s, 32% Si 3p"], [12.6, 15.2, 2, "60% H 1s, 37% Si 3p"], [13.2, 32.1, 2, "73% Cl 3p"], [13.5, 21.5, 2, "38% Si 3p, 33% H 1s"], [13.6, 34.1, 2, "40% N 2p, 27% Si 3p"], [14.3, 44.1, 2, "34% N 2p, 22% Si 3p"], [17.0, 71.4, 2, "37% H 1s, 25% Si 3s"], [18.1, 225.9, 2, "73% Zn 3d"], [18.4, 300.5, 6, "99% Zn 3d"], [18.5, 199.8, 2, "65% Zn 3d"], [18.9, 78.8, 2, "30% Si 3s, 24% N 2p"], [24.7, 19.2, 2, "87% Cl 3s"], [25.6, 48.3, 2, "59% N 2s"], [91.9, 150.4, 6, "100% Zn 3p", "DFT's"], [139.1, 78.7, 2, "99% Zn 3s", "DFT's"], [391.9, 601.4, 2, "100% N 1s", "DFT's"]], "BEB_cross_section_Å²": {"12 eV": 0.276, "15 eV": 2.31, "20 eV": 6.14, "30 eV": 11.3, "50 eV": 15.2, "70 eV": 16.0, "100 eV": 15.5, "200 eV": 12.5, "500 eV": 7.58, "1000 eV": 4.7}, "its_peak": {"eV": 72, "Å²": 16.0}, "BEB_rate_coefficient_for_Maxwellian_electrons_m³_per_s": {"kT = 2 eV": 3.1e-16, "kT = 3 eV": 3e-15, "kT = 5 eV": 2.1e-14, "kT = 10 eV": 1.1e-13}, "agreement": "Its first level, at 10.06 eV, is 4% above ωB97M-V's vertical ionisation energy. Its peak is 6% above that on Hartree–Fock's levels, and its rate at kT = 3 eV is 11% above theirs."}, "in_ωB97M-V": {"dipole_moment_D": 0.97, "mean_polarisability_Å³": 14.3}, "atoms_in_ωB97X-D3(BJ)_Å": "Zn 0.000 0.000 0.000; Cl -1.337 1.482 0.608; Si 1.147 -1.793 -2.164; N 1.165 -1.294 -0.518; Si 2.232 -1.951 0.661; H 0.839 -3.241 -2.297; H 0.097 -1.016 -2.879; H 2.453 -1.548 -2.830; H 2.035 -3.415 0.827; H 1.959 -1.284 1.964; H 3.657 -1.726 0.303", "run_times": ["ωB97X-D3(BJ) relaxations of a neutral species, with its vibrations, and its single points in four functionals and with spin–orbit coupling, and its ions at that structure, its Hartree–Fock orbitals and its dipole in small fields, in PySCF (11 atoms): 650 s on 8 vCPUs (AMD EPYC).", "ωB97X-D3(BJ) single points of a neutral and its cation, with the neutral's Hartree–Fock orbitals and G0W0 levels, in PySCF (11 atoms): 119 s on 4 vCPUs (Intel Xeon)."]}